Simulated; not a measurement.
{"formula": "RuSb2", "space_group": "Pnnm", "property": "sound speeds, the Debye temperature, and rough estimates of the thermal conductivity", "method": {"name": "Christoffel's equation for sound, starting from the crystal as relaxed in vdW-DF3-opt2", "program": "VASP 6.6.1", "run_in": "vdW-DF3-opt2", "by_quantity": ["Debye temperature, longitudinal speed of sound, transverse speed of sound: vdW-DF3-opt2, from the elastic constants"], "in_general": "The elastic constants, from strained cells in the ground state's own method, give the speeds and the Debye temperature. Cahill's model gives the conductivity of a glass, and Slack's formula a rough one for the crystal, with no scattering calculated and the anharmonicity guessed from Poisson's ratio. In our test on 51 measured crystals, with r²SCAN's elastic constants, Slack's was typically off by a factor of 2.6, either way. The ground state's own program gives the stresses. Our own scripts fit the elastic constants to them, and apply the published formulas."}, "values": {"longitudinal_sound_speed_of_a_polycrystal_in_km/s": 5.07, "shear_sound_speed_of_a_polycrystal_in_km/s": 3.01, "Debye_mean_of_the_sound_speeds_in_km/s": 3.3, "highest_sound_speed_in_any_direction_in_km/s": 5.75, "lowest_sound_speed_in_any_direction_in_km/s": 2.28, "acoustic_impedance_of_a_polycrystal_in_MRayl": 45.0, "Debye_temperature_from_the_elastic_constants_in_K": 353, "least_lattice_thermal_conductivity_at_300_K_by_Cahill's_model_in_W/(m_K)": 0.73, "lattice_thermal_conductivity_at_300_K_by_Slack's_formula_in_W/(m_K)": 23.4}, "structure": {"cell": {"a": 5.989, "b": 6.72, "c": 3.21}, "sites": [["Ru", "2a", 0, 0, 0], ["Sb", "4g", 0.1821, 0.3575, 0]], "relaxed_in": "vdW-DF3-opt2", "starting_structure": "a measured one from the Crystallography Open Database"}, "notes_on_the_results": {"notes": ["Sound, from the elastic constants by VASP's vdW-DF3-opt2: in a polycrystal 5.07 km/s lengthwise and 3.01 in shear, from a bulk modulus of 121 GPa, a shear modulus of 80.4 GPa and a density of 8.86 g/cm³. Its acoustic impedance is 45.0 MRayl.", "The three waves' speeds in km/s are 5.13, 3.62 and 3.21 along a; 5.64, 3.62 and 2.28 along b; 4.74, 3.21 and 2.28 along c. Over all directions they range from 2.28 to 5.75.", "Debye temperature: 353 K, from a mean speed of 3.30 km/s, which is over the single crystal's directions and weights the slowest waves most.", "Cahill's model gives 0.73 W/(m K) at 300 K for the conductivity that its lattice would have as a glass, which is roughly the least that it could have.", "Slack's formula gives 23 W/(m K) at 300 K, for 6 atoms in the primitive cell and a Grüneisen parameter of 1.40, which is only guessed from Poisson's ratio, 0.23. No scattering of phonons was calculated."]}, "run_times": {"this_calculation": ["The learned potential PET-OMat, finite-difference Hessian to precondition DFT's relaxation, 6 runs (6 atoms): 8 to 10 s each on 4 vCPUs (Intel Xeon), summing to 53 s.", "VASP, vdW-DF3-opt2 relaxation in a fixed cell for the elastic constants, 6 runs (6 atoms, 2,520 k-points): from 12 min to 64 min (both of those: 2 steps) on 16 vCPUs, summing to 2.9 h.", "Together these used 46 vCPU-hours."]}}